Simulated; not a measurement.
{"formula": "SbI2F6", "space_group": "P-1", "property": "relaxed structure and formation energy", "method": {"name": "r²SCAN+rVV10", "program": "our DFT code", "known_error": "On crystals of molecules or chains in our tests, it missed measured formation enthalpies by 0.07 eV per atom and volumes by 3% on average; but in 131 F-rich crystals, r²SCAN+rVV10, mostly without a U, made every volume smaller than the measured one, by 6% on average. Its competing phases and elements may have used any of our builds. Put on one zero, their energies agreed within 0.13 meV per atom in nine of ten, but about one magnetic run in fifty ended in another state."}, "notes": ["A learned potential took the relaxation's first steps, and DFT finished it. No distortion of lower symmetry was looked for, except any that an order of spins or orbitals brings, so the crystal may be unstable against one.", "The values with spin–orbit coupling rest on a further run, with no atom moved. All the others leave it out.", "The hull is built from a list of measured and predicted phases of these elements, in the same method. Most of those were relaxed by a learned potential and then loosely by DFT, which in a few left the potential's cell as it was.", "The cohesive energy is relative to free atoms, and not to free molecules.", "A label such as I1 counts that element's sites, in the structure's order.", "The formation energy is relative to rhombohedral Sb, solid I₂ and F₂ molecules."], "caution": "Some of these results are doubtful; see the notes after them.", "values": {"formation_energy_eV_per_atom": -1.913, "energy_above_hull_meV_per_atom": 0, "cohesive_energy_eV_per_atom": 3.14, "band_gap_eV": 0.58, "gap_is_direct": false, "least_direct_gap_eV": 0.62, "density_g_per_cm3": 4.67, "volume_Å3_per_atom": 19.34, "magnetic_order": "none", "formation_energy_with_spin_orbit_eV_per_atom": -1.917, "band_gap_with_spin_orbit_eV": 0.64, "least_direct_gap_with_spin_orbit_eV": 0.69, "dimensions_of_bonding": 0, "is_polar": false, "nearest_neighbours_Å": {"Sb–F": 1.88, "I–I": 2.6}, "neighbours": {"Sb": "6 F at 1.88 to 1.92 Å [SbF₆ octahedron]", "I1 and I2": "1 I at 2.60 Å", "F1, F2, F3, F4, F5 and F6": "1 Sb at 1.88 to 1.92 Å"}, "lowest_mixture_of_other_formulas": [{"formula": "SbI3F6", "space_group": "P-1", "share_of_atoms": 0.556, "formation_energy_eV_per_atom": -1.715, "structure_is_by_analogy": true}, {"formula": "Sb2I2F11", "space_group": "C2", "share_of_atoms": 0.37, "formation_energy_eV_per_atom": -2.117, "structure_is_from": "the Materials Project"}, {"formula": "SbIF10", "space_group": "Ibca", "share_of_atoms": 0.074, "formation_energy_eV_per_atom": -2.101, "structure_is_from": "the Materials Project"}], "energy_above_that_mixture_meV_per_atom": -21}, "structure": {"cell": {"a": 5.728, "b": 7.855, "c": 8.159, "alpha": 76.94, "beta": 78.95, "gamma": 80.41}, "sites": [["Sb", "2i", 0.0614, 0.2004, 0.1789], ["I", "2i", 0.3829, 0.6115, 0.2683], ["I", "2i", 0.3813, 0.2532, 0.5616], ["F", "2i", 0.0599, 0.6699, 0.0186], ["F", "2i", 0.0798, 0.6223, 0.6945], ["F", "2i", 0.189, 0.0758, 0.3797], ["F", "2i", 0.2168, 0.9129, 0.7455], ["F", "2i", 0.2207, 0.02, 0.0654], ["F", "2i", 0.3384, 0.3192, 0.1162]], "relaxed_in": "r²SCAN+rVV10", "before_relaxation": {"source": "a calculated one from the Materials Project", "space_group": "P-1", "cell": {"a": 5.963, "b": 7.918, "c": 8.159, "alpha": 77.33, "beta": 79.88, "gamma": 80.81}, "sites": [["Sb", "2i", 0.0542, 0.201, 0.1841], ["I", "2i", 0.3866, 0.6032, 0.2672], ["I", "2i", 0.3907, 0.2531, 0.5648], ["F", "2i", 0.0672, 0.6766, 0.0139], ["F", "2i", 0.0907, 0.6242, 0.6917], ["F", "2i", 0.1857, 0.0857, 0.3842], ["F", "2i", 0.2046, 0.9208, 0.7412], ["F", "2i", 0.2156, 0.0236, 0.0726], ["F", "2i", 0.313, 0.3278, 0.1205]]}}, "notes_on_the_results": {"notes": ["With a gap as narrow as this crystal's, r²SCAN+rVV10 can put the wrong valley lowest, as it does in Ge.", "The strongest bonds, judged by their lengths, form separate SbF₆ and I₂ groups, and the shortest contact between those is I–F at 2.73 Å.", "An estimate puts this formula's other structure higher. It rests on a stored DFT result in VASP's r²SCAN+rVV10, shifted by a fit to the scale of our DFT code's r²SCAN+rVV10. Only the shift depends on a structure that a learned potential relaxed.", "No moments survive from a start with parallel spins.", "The band gap is indirect, from the zone-boundary point k = (0.5, 0, 0) to the zone-boundary point k = (0.5, 0, 0.5). The least direct gap lies at the zone-boundary point k = (0.5, 0, 0.5). Here k is in the reciprocal axes of the conventional cell.", "In our tests on crystals of molecules, so narrow a gap in r²SCAN+rVV10 was typically 25 to 40% narrower than HSE06's, which may itself be too narrow."]}, "run_times": {"relaxation_and_ground_state": ["The learned potential PET-MAD, first guess at the structure, which DFT may not use (18 atoms): 14 s on 4 vCPUs (Intel Xeon).", "Our DFT code, r²SCAN+rVV10 single point, 2 runs (18 atoms): 8 s (45 k-points) and 10 s (30 k-points, spin-polarised) on 16 vCPUs (AMD EPYC).", "Our DFT code, r²SCAN+rVV10 relaxation, 2 runs (18 atoms): 18 s (140 k-points, 2 steps) and 24 s (60 k-points, 9 steps) on 16 vCPUs (AMD EPYC).", "Our DFT code, r²SCAN+rVV10 single point with band energies, 2 runs (18 atoms, 72 k-points): 15 s (bands at 45 k-points) and 21 s (bands at 216 k-points) on 16 vCPUs (AMD EPYC).", "Our DFT code, r²SCAN+rVV10+SOC single point with band energies (18 atoms, 45 k-points, bands at 13 k-points): 24 s on 16 vCPUs (AMD EPYC).", "Together these used 33 vCPU-minutes."]}}